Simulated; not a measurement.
{"formula": "ZrICl2", "space_group": "Cmcm", "property": "effective masses", "method": {"name": "r²SCAN+rVV10 without spin–orbit coupling or phonons, as the bare bands' conductivity masses, averaged over each edge's carriers at 300 K", "program": "The DFT code and BoltzTraP2 26.3.1", "known_error": "We have no test on magnets, whose masses depend strongly on the functional."}, "notes": ["A carrier's mass is the harmonic mean over directions.", "The distance to the next band is the least at one k-point, among the states within 0.1 eV of the edge.", "Spin–orbit coupling on its heavy atoms can change the masses markedly.", "The moments are held in their order, which a real crystal may have lost at 300 K. Another order, even of nearly the same energy, can halve or double a heavy mass.", "The remaining notes are on the crystal's structure and ground state.", "The ground state leaves out spin–orbit coupling, which may narrow or close its gap.", "r²SCAN+rVV10 can choose the wrong magnetic order, or give one to a crystal that really has none."], "caution": "Some of these results are doubtful; see the notes after them.", "structure": {"cell": {"a": 11.275, "b": 7.212, "c": 6.193}, "sites": [["Zr", "4a", 0, 0, 0], ["I", "4c", 0, 0.3399, 0.25], ["Cl", "8g", 0.1575, 0.864, 0.25]], "relaxed_in": "r²SCAN+rVV10", "starting_structure": "a calculated one from the Open Quantum Materials Database"}, "values": {"electron_mass_mₑ": 1.6, "electron_masses_by_direction_mₑ": {"along b": 0.87, "along c": 2.6, "along a": 2.7}, "electron_density_of_states_mass_mₑ": 2.6, "effective_density_of_conduction_states_at_300_K_per_cm3": 1e+20, "distance_to_the_next_conduction_band_of_its_spin_eV": 0.13, "hole_mass_mₑ": 0.18, "hole_masses_by_direction_mₑ": {"along c": 0.062, "along a": 8.6, "along b": 10}, "hole_density_of_states_mass_mₑ": 3.4, "effective_density_of_valence_states_at_300_K_per_cm3": 1.6e+20, "distance_to_the_next_valence_band_of_its_spin_eV": 0.0}, "ground_state": {"method": "r²SCAN+rVV10", "program": "dft", "energy_above_hull_meV_per_atom": 19, "magnetic_order": "antiferromagnetic"}, "notes_on_the_results": {"notes": ["The gap of these bands, 0.17 eV, is well under HSE06's, 0.88, so a light band's mass is probably too light.", "The magnetic cell is twice as large as the crystal's primitive cell. That folds the bands, so the next band can be the same one, brought from another wavevector.", "A check of the slopes at some points suggests that the interpolation makes the holes about 10% too heavy.", "The remaining notes are on the crystal's structure and ground state.", "In r²SCAN+rVV10, a gap as narrow as this crystal's is often half the real one, or less."]}, "run_times": {"this_property": ["r²SCAN+rVV10 single point with band energies, 7 runs (16 atoms, 192 k-points, spin-polarised): from 16 s (bands at 35 k-points) to 66 s (bands at 243 k-points) on 16 vCPUs, summing to 4.0 min.", "BoltzTraP2, band interpolation and Boltzmann transport (16 atoms, 20 bands, 739 irreducible k-points): 23 s on 4 vCPUs (AMD EPYC).", "Together these used 66 vCPU-minutes."]}}